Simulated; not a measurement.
{"formula": "C13H14Co", "space_group": "Pc", "property": "electric field gradients and quadrupole couplings", "method": {"name": "r²SCAN+rVV10", "program": "dft", "known_error": "In our tests on 74 crystals, none a known magnet or with a U, 83 quadrupole couplings lay typically 10% from the measured ones, but small ones can be far off, and in four salts with nearly degenerate d orbitals Fe's Mössbauer splittings were mostly 1.6 to 3 times too large."}, "notes": ["The gradients are for atoms at rest. Vzz is the tensor's principal value of largest size. A coupling is the size of eQVzz/h, for the isotope's tabulated quadrupole moment Q (Stone, IAEA, INDC(NDS)-0833, 2021). A site's number counts its element's sites in the structure's order.", "The gradients are those of the magnetic state, whose order, uneven filling of the orbitals or slight distortion can give a site a gradient or an asymmetry that the structure's symmetry forbids. Where it makes a site's atoms differ, the largest is given. An NQR line leaves out the hyperfine field of that order, which would split it.", "Our tests had no ²H. Where water or a CH₃, NH₃ or NH₄ group turns, a measured coupling is an average, and can be far smaller.", "The remaining notes are on the crystal's structure and ground state.", "Without a U, the gap in r²SCAN+rVV10 of a compound with moments on an open d shell can be several times too narrow.", "r²SCAN+rVV10 can choose the wrong magnetic order, or give one to a crystal that really has none."], "caution": "Some of these results are doubtful; see the notes after them.", "values": {"sites": {"Co": {"Vzz_1e21_V_per_m2": -12.9, "asymmetry": 0.71, "Vzz_axis": "at 87° to its shortest bond (to C)", "isotope": "59Co", "quadrupole_coupling_size_MHz": 131, "highest_NQR_line_MHz": 26.6}, "C1": {"Vzz_1e21_V_per_m2": 1.64, "asymmetry": 0.16}, "C2": {"Vzz_1e21_V_per_m2": 2.15, "asymmetry": 0.15}, "C3": {"Vzz_1e21_V_per_m2": 2.33, "asymmetry": 0.1}, "C4": {"Vzz_1e21_V_per_m2": 1.8, "asymmetry": 0.3}, "C5": {"Vzz_1e21_V_per_m2": 1.58, "asymmetry": 0.19}, "C6": {"Vzz_1e21_V_per_m2": 2.25, "asymmetry": 0.09}, "C7": {"Vzz_1e21_V_per_m2": -0.7, "asymmetry": 0.85}, "C8": {"Vzz_1e21_V_per_m2": 0.86, "asymmetry": 0.87}, "C9": {"Vzz_1e21_V_per_m2": -0.64, "asymmetry": 0.96}, "C10": {"Vzz_1e21_V_per_m2": 1.96, "asymmetry": 0.16}, "C11": {"Vzz_1e21_V_per_m2": 2.11, "asymmetry": 0.19}, "C12": {"Vzz_1e21_V_per_m2": 1.71, "asymmetry": 0.09}, "C13": {"Vzz_1e21_V_per_m2": 2.07, "asymmetry": 0.17}, "H1": {"Vzz_1e21_V_per_m2": 2.93, "asymmetry": 0.07, "isotope": "2H", "quadrupole_coupling_size_MHz": 0.203, "highest_NQR_line_MHz": 0.156}, "H2": {"Vzz_1e21_V_per_m2": 3.0, "asymmetry": 0.07, "isotope": "2H", "quadrupole_coupling_size_MHz": 0.207, "highest_NQR_line_MHz": 0.159}, "H3": {"Vzz_1e21_V_per_m2": 2.73, "asymmetry": 0.04, "isotope": "2H", "quadrupole_coupling_size_MHz": 0.189, "highest_NQR_line_MHz": 0.143}, "H4": {"Vzz_1e21_V_per_m2": 2.69, "asymmetry": 0.01, "isotope": "2H", "quadrupole_coupling_size_MHz": 0.186, "highest_NQR_line_MHz": 0.14}, "H5": {"Vzz_1e21_V_per_m2": 2.99, "asymmetry": 0.07, "isotope": "2H", "quadrupole_coupling_size_MHz": 0.206, "highest_NQR_line_MHz": 0.158}, "H6": {"Vzz_1e21_V_per_m2": 2.73, "asymmetry": 0.03, "isotope": "2H", "quadrupole_coupling_size_MHz": 0.189, "highest_NQR_line_MHz": 0.143}, "H7": {"Vzz_1e21_V_per_m2": 2.7, "asymmetry": 0.03, "isotope": "2H", "quadrupole_coupling_size_MHz": 0.187, "highest_NQR_line_MHz": 0.141}, "H8": {"Vzz_1e21_V_per_m2": 2.68, "asymmetry": 0.02, "isotope": "2H", "quadrupole_coupling_size_MHz": 0.185, "highest_NQR_line_MHz": 0.14}, "H9": {"Vzz_1e21_V_per_m2": 2.96, "asymmetry": 0.06, "isotope": "2H", "quadrupole_coupling_size_MHz": 0.205, "highest_NQR_line_MHz": 0.156}, "H10": {"Vzz_1e21_V_per_m2": 2.69, "asymmetry": 0.04, "isotope": "2H", "quadrupole_coupling_size_MHz": 0.186, "highest_NQR_line_MHz": 0.141}, "H11": {"Vzz_1e21_V_per_m2": 2.97, "asymmetry": 0.05, "isotope": "2H", "quadrupole_coupling_size_MHz": 0.205, "highest_NQR_line_MHz": 0.157}, "H12": {"Vzz_1e21_V_per_m2": 2.97, "asymmetry": 0.07, "isotope": "2H", "quadrupole_coupling_size_MHz": 0.205, "highest_NQR_line_MHz": 0.157}, "H13": {"Vzz_1e21_V_per_m2": 2.97, "asymmetry": 0.07, "isotope": "2H", "quadrupole_coupling_size_MHz": 0.205, "highest_NQR_line_MHz": 0.158}, "H14": {"Vzz_1e21_V_per_m2": 2.99, "asymmetry": 0.06, "isotope": "2H", "quadrupole_coupling_size_MHz": 0.207, "highest_NQR_line_MHz": 0.158}}}, "structure": {"cell": {"a": 6.131, "b": 7.153, "c": 11.11, "beta": 111.01}, "sites": [["Co", "2a", 0.0002, 0.1213, 0.0001], ["C", "2a", 0.0398, 0.3614, 0.8986], ["C", "2a", 0.0448, 0.1566, 0.456], ["C", "2a", 0.0901, 0.3951, 0.0331], ["C", "2a", 0.0921, 0.0563, 0.6612], ["C", "2a", 0.2665, 0.0709, 0.5072], ["C", "2a", 0.29, 0.0055, 0.1307], ["C", "2a", 0.3198, 0.4524, 0.1311], ["C", "2a", 0.4157, 0.3186, 0.2463], ["C", "2a", 0.4869, 0.125, 0.2132], ["C", "2a", 0.7077, 0.2962, 0.944], ["C", "2a", 0.8099, 0.2905, 0.8456], ["C", "2a", 0.8773, 0.3665, 0.0577], ["C", "2a", 0.938, 0.1499, 0.5522], ["H", "2a", 0.0603, 0.0254, 0.7487], ["H", "2a", 0.1629, 0.3728, 0.8496], ["H", "2a", 0.286, 0.3023, 0.2924], ["H", "2a", 0.2998, 0.4087, 0.6677], ["H", "2a", 0.3891, 0.0499, 0.4587], ["H", "2a", 0.4477, 0.4681, 0.0838], ["H", "2a", 0.5685, 0.3838, 0.3183], ["H", "2a", 0.5792, 0.0518, 0.3039], ["H", "2a", 0.5316, 0.2541, 0.9315], ["H", "2a", 0.6141, 0.1408, 0.1653], ["H", "2a", 0.7215, 0.2449, 0.7473], ["H", "2a", 0.7701, 0.2093, 0.5418], ["H", "2a", 0.8584, 0.3856, 0.1501], ["H", "2a", 0.9694, 0.2229, 0.3628]], "relaxed_in": "r²SCAN+rVV10", "starting_structure": "a measured one from the Crystallography Open Database"}, "ground_state": {"method": "r²SCAN+rVV10", "program": "dft", "energy_above_hull_meV_per_atom": 168, "magnetic_order": "antiferromagnetic"}, "notes_on_the_results": {"notes": ["By Löwdin's projections, Co's d orbitals hold 7.76 electrons, and dxy + dx²−y² − (dxz + dyz)/2 − dz² is −0.48, with z along the axis of Vzz. These counts move charge from anions to cations, so they compare only between sites with like neighbours, and to about 0.03 electron. A positive imbalance makes Vzz more positive, but uneven p orbitals, which aren't counted, often outweigh it.", "Where the asymmetry is near 1, Vzz's sign and axis say little.", "The remaining notes are on the crystal's structure and ground state.", "Its volume ends 6% smaller than in the measured structure from which it began. The calculation leaves out thermal and zero-point expansion."]}, "run_times": {"this_property": ["r²SCAN+rVV10 single point with electric field gradients (112 atoms, 45 k-points, spin-polarised): 1.9 min on 16 vCPUs (AMD EPYC).", "r²SCAN+rVV10 single point (112 atoms, 45 k-points, spin-polarised): 2.2 min on 16 vCPUs (AMD EPYC).", "Together these used 65 vCPU-minutes."]}}